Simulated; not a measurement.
{"formula": "Li2UCl5", "space_group": "Pmmn", "property": "band gap", "method": {"name": "HSE06, without phonons or spin–orbit coupling", "program": "dft", "known_error": "We have no test on such magnets, and in our tests on four magnetic dioxides of actinides HSE06 missed the measured gap by 0.3 eV on average."}, "notes": ["Whether the gap is direct is judged in the zone of the magnetic cell, which is twice as large as the crystal's primitive cell and folds its bands.", "Spin–orbit coupling, which is left out, splits a partly filled f shell, and may change this gap markedly.", "The remaining notes are on the crystal's structure and ground state.", "The ground state's moments on uranium are the spins alone, without the orbital moments that spin–orbit coupling brings. The real moments on uranium, and their order, may be quite different, or they may vanish.", "r²SCAN+U can choose the wrong magnetic order, or give one to a crystal that really has none."], "caution": "Some of these results are doubtful; see the notes after them.", "structure": {"origin_choice": 2, "cell": {"a": 4.105, "b": 15.063, "c": 6.293}, "sites": [["Li", "4e", 0.25, 0.5849, 0.078], ["U", "2a", 0.25, 0.25, 0.3576], ["Cl", "2b", 0.25, 0.75, 0.9543], ["Cl", "4e", 0.25, 0.0785, 0.1244], ["Cl", "4e", 0.25, 0.6398, 0.447]], "relaxed_in": "r²SCAN+U (U = 1 eV on uranium)", "starting_structure": "a calculated one from the Alexandria database"}, "values": {"band_gap_eV": 3.06, "gap_type": "direct", "least_direct_gap_eV": 3.06, "band_gap_with_spin_orbit_eV": null, "sizes_of_the_largest_moments_within_atomic_spheres_μB": {"U": 2.73}}, "ground_state": {"method": "r²SCAN+U", "program": "dft", "energy_above_hull_meV_per_atom": 54, "band_gap_eV": 2.3, "band_gap_with_spin_orbit_eV": 2.05, "magnetic_order": "antiferromagnetic"}, "notes_on_the_results": {"notes": ["HSE06's state is the lower of two that were found with the d or f orbitals filled differently, by 5 meV per atom.", "HSE06 with spin–orbit coupling isn't set up here for magnets. The change that the coupling makes in r²SCAN+U would leave a gap of 2.81 eV, but what it does to this partly filled shell there needn't hold in HSE06."]}, "run_times": {"this_property": ["HSE06 single point with band energies, 2 runs (32 atoms, 12 k-points, bands at 6 k-points, spin-polarised): 19 to 25 min each on 32 vCPUs (Intel Xeon).", "PBEsol+U single point, 2 runs (32 atoms, 4 k-points, spin-polarised): 32 s to 6.8 min each on 4 vCPUs (Intel Xeon).", "PBEsol+U search for the lowest filling of the orbitals (32 atoms, 4 k-points, spin-polarised, light settings): 5.2 min on 4 vCPUs (Intel Xeon).", "Together these used 25 vCPU-hours."]}}